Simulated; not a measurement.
{"formula": "Mo2TeSe3", "space_group": "P3m1", "property": "band gap", "method": {"name": "HSE06, without phonons or spin–orbit coupling, but for the values that name the coupling", "program": "dft", "known_error": "In our tests on 150 semiconductors to which it gave 1 to 4 eV, HSE06 missed the measured gap by 0.3 eV on average, and was up to about 1 eV too narrow in ionic ones."}, "notes": ["The change that spin–orbit coupling makes to the gap is from HSE06 made self-consistent with it."], "caution": "The crystal's structure or ground state is in some doubt; see the notes after the results.", "structure": {"cell": {"a": 3.362, "c": 13.361}, "sites": [["Mo", "1a", 0, 0, 0], ["Mo", "1b", "1/3", "2/3", 0.4839], ["Te", "1a", 0, 0, 0.6244], ["Se", "1a", 0, 0, 0.3624], ["Se", "1b", "1/3", "2/3", 0.1228], ["Se", "1b", "1/3", "2/3", 0.8774]], "relaxed_in": "r²SCAN+rVV10", "starting_structure": "a calculated one from the Materials Project"}, "values": {"band_gap_eV": 1.09, "gap_type": "indirect", "valence_top_at": "Γ", "conduction_bottom_at": "K", "least_direct_gap_eV": 1.35, "least_direct_gap_at": "K", "band_gap_with_spin_orbit_eV": 1.05, "least_direct_gap_with_spin_orbit_eV": 1.19}, "measured": ["Measured on TeMo2Se3 (alloy, P63/mmc): optical gap 1.42 eV (1 layer, photoluminescence peak)."], "ground_state": {"method": "r²SCAN+rVV10", "program": "dft", "energy_above_hull_meV_per_atom": 21, "band_gap_eV": 0.76, "band_gap_with_spin_orbit_eV": 0.73, "magnetic_order": "none"}, "notes_on_the_results": {"notes": ["The remaining notes are on the crystal's structure and ground state.", "Learned potentials relaxed some other structures of this formula and put them higher, and DFT didn't calculate them, so one may still be lower."]}, "run_times": {"this_property": ["HSE06 single point with band energies (6 atoms, 144 k-points, bands at 5 k-points): 39 s on 16 vCPUs (Intel Xeon).", "HSE06 single point (6 atoms, 144 k-points): 26 s on 16 vCPUs (AMD EPYC).", "HSE06 single point (6 atoms, 36 k-points): 7 s on 16 vCPUs (AMD EPYC).", "HSE06+SOC single point (6 atoms, 36 k-points): 43 s on 16 vCPUs (Intel Xeon).", "Together these used 31 vCPU-minutes."]}}